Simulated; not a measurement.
{"series": "A molecule breaks one of a surface atom's bonds (the proton's relay: H₂O; the surface: amorphous Si₂N₂O with 1.7 NH₂, 3.4 OH and 3.4 NH per nm²; the site: 1; the bond: to *O (a back bond); the atom's end groups: (OH); the atom's bonds to the solid: 3)", "what_changes": "the etchant", "about": "These values are gathered from the members' own records, and the series may have further members that aren't given here. A pair of members is compared in the methods that have both. The methods disagree on it if two put it in opposite orders, each by more than any stated margin, and it's otherwise too close to tell if one is within that margin. Signs are counted likewise. A percentage is null where the mean size is within the margin. Agreement between methods doesn't show that they're right.", "quantities": [{"quantity": "the barrier from the lowest earlier minimum on the surface to the saddle, in eV"}, {"quantity": "the largest rise on the whole way from the reactants to the products, any desorption included, in eV"}, {"quantity": "the saddle's energy from the gas, in eV"}, {"quantity": "the adsorption energy, in eV", "methods_and_checks": ["Plane-wave PAW DFT on slabs in VASP 6.6.1, with no zero-point terms. A learned potential proposed the structures, r²SCAN+rVV10 converged them, and any other method is a single point on those. Where 17 saddles from the same search were set against experiments, mostly for small molecules on silicon and metals, r²SCAN+rVV10's energy from the gas was off by 0.38 eV on average (70% of their mean size), and too low in 16. Against seven measured activation energies of eliminations from silanes, halodisilanes and germanes in the gas, r²SCAN+rVV10 with zero-point terms was off by 0.18 eV on average (8%), and missed our mark on the changes between like reactions (0.28 eV off, or about 100% of their mean size). On those molecules ωB97M-V (7%) and CCSD(T) (5%) met our marks. The highest step of one atom's removal didn't predict the measured activation energies of eight whole etches of Si and SiO₂, and missed our mark. Three of those, all by halogens or their atoms, had a stage for which no path to a stable product was found, and the other five were off by 0.8 eV on average (about 80%). These checks, and any counts of repeated searches, are from calculations in our DFT code, another code. The quickest 26 of 28 steps that were searched afresh in both codes had the same sort of outcome, though in one a search found only a part of the path. Their r²SCAN+rVV10 barriers and other energies differed by a mean 0.018 eV (under 2%), and by at most 0.05 eV but for two reaction energies (0.13 and 0.28 eV), whose searches probably found different products. The other 2 weren't compared. RPBE has no dispersion term, so can put a state that dispersion binds, as it does a large adsorbed molecule, far too high. The methods' agreement is therefore also counted without it."], "agreement": {"margin": 0.03, "all methods but RPBE": {"on_each_pair's_order": {"agree": 1, "disagree": 0}}, "all methods": {"on_each_pair's_order": {"agree": 1, "disagree": 0}}, "HSE06-D3(BJ) against r²SCAN+rVV10": {"on_each_pair's_order": {"agree": 1, "disagree": 0}, "mean_difference": 0.105, "mean_absolute_difference_as_percent_of_the_mean_size": 6.7}, "rev-vdW-DF2 against r²SCAN+rVV10": {"on_each_pair's_order": {"agree": 1, "disagree": 0}, "mean_difference": 0.09, "mean_absolute_difference_as_percent_of_the_mean_size": 5.8}, "RPBE against r²SCAN+rVV10": {"on_each_pair's_order": {"agree": 1, "disagree": 0}, "mean_difference": 0.825, "mean_absolute_difference_as_percent_of_the_mean_size": 52.9}}}, {"quantity": "the reaction energy, in eV", "methods_and_checks": ["Plane-wave PAW DFT on slabs in VASP 6.6.1, with no zero-point terms. A learned potential proposed the structures, r²SCAN+rVV10 converged them, and any other method is a single point on those. Where 17 saddles from the same search were set against experiments, mostly for small molecules on silicon and metals, r²SCAN+rVV10's energy from the gas was off by 0.38 eV on average (70% of their mean size), and too low in 16. Against seven measured activation energies of eliminations from silanes, halodisilanes and germanes in the gas, r²SCAN+rVV10 with zero-point terms was off by 0.18 eV on average (8%), and missed our mark on the changes between like reactions (0.28 eV off, or about 100% of their mean size). On those molecules ωB97M-V (7%) and CCSD(T) (5%) met our marks. The highest step of one atom's removal didn't predict the measured activation energies of eight whole etches of Si and SiO₂, and missed our mark. Three of those, all by halogens or their atoms, had a stage for which no path to a stable product was found, and the other five were off by 0.8 eV on average (about 80%). These checks, and any counts of repeated searches, are from calculations in our DFT code, another code. The quickest 26 of 28 steps that were searched afresh in both codes had the same sort of outcome, though in one a search found only a part of the path. Their r²SCAN+rVV10 barriers and other energies differed by a mean 0.018 eV (under 2%), and by at most 0.05 eV but for two reaction energies (0.13 and 0.28 eV), whose searches probably found different products. The other 2 weren't compared. RPBE has no dispersion term, so can put a state that dispersion binds, as it does a large adsorbed molecule, far too high. The methods' agreement is therefore also counted without it."], "agreement": {"margin": 0.03, "all methods but RPBE": {"on_each_pair's_order": {"agree": 1, "disagree": 0}}, "all methods": {"on_each_pair's_order": {"agree": 1, "disagree": 0}}, "HSE06-D3(BJ) against r²SCAN+rVV10": {"on_each_pair's_order": {"agree": 1, "disagree": 0}, "mean_difference": 0.13, "mean_absolute_difference_as_percent_of_the_mean_size": 19.1}, "rev-vdW-DF2 against r²SCAN+rVV10": {"on_each_pair's_order": {"agree": 1, "disagree": 0}, "mean_difference": 0.105, "mean_absolute_difference_as_percent_of_the_mean_size": 15.4}, "RPBE against r²SCAN+rVV10": {"on_each_pair's_order": {"agree": 1, "disagree": 0}, "mean_difference": 0.355, "mean_absolute_difference_as_percent_of_the_mean_size": 52.2}}}]}